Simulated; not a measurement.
{"formula": "Y3CuAu2Cd2In", "space_group": "Amm2", "property": "orbital make-up of the electronic states", "method": {"name": "r²SCAN, with Löwdin's projections of the states", "program": "our DFT code", "known_error": "In our tests on 61 crystals, our DFT code and VASP agreed within 0.05 eV on a centre and 1 point on a share nine times in ten, but another choice of orbitals often changes a share by 10 to 60% of itself, and typically moves a centre by 0.1 eV, or by 0.3 for an early metal's d and 0.7 for a metal's p."}, "notes": ["Our DFT code projects the states on free atoms' orbitals, made orthogonal by Löwdin's method, and our own script averages over energy, so counts and shares are approximate.", "A shell's centre is the mean energy of the middle 80% of its filled states, over all its element's atoms, and its marks are the means around their 10% and 90% points. Its count includes its share of the bonds, so a formally empty shell has one too.", "In our tests against measurement (in arXiv:1505.05245 and arXiv:2007.11150), r²SCAN put the d states of Zn and Cd 1.6 to 3.2 eV too high.", "Energies are from the Fermi level, and states are counted down to −12 eV, or −17 for Y 4d, Cd 4d, In 5s and In 5p. A shell may have gaps between its marks, so its centre is a mean and needn't be a level. Weight in a distant band can pull a mark far out, and the centre too.", "Densities of states are of both spins, and are converged to about 5%, except beside narrow peaks and in dips. Those at the Fermi level are averaged over about 0.1 eV, so beside a steep edge they take in its tail.", "The rest of the states lies in shells that aren't named, such as most elements' outer s, or in no orbital, as between the atoms. Most metals' empty p shells aren't projected on, so their neighbours' counts and shares take in part of that weight.", "The d shell of Y is wide enough to take in part of the neighbours' states, so its weight in the filled states and at the Fermi level can be too high.", "These states are calculated without spin–orbit coupling, which would split Au 5d and In 5p."], "values": {"filled_shells": {"Y 4d": {"electrons_per_atom": 2.2, "centre_eV": -2.26, "lower_mark_eV": -5.7, "upper_mark_eV": -0.2}, "Cu 3d": {"electrons_per_atom": 9.8, "centre_eV": -3.09, "lower_mark_eV": -3.6, "upper_mark_eV": -2.5}, "Au 5d": {"electrons_per_atom": 9.6, "centre_eV": -5.15, "lower_mark_eV": -5.7, "upper_mark_eV": -4.5}, "Cd 4d": {"electrons_per_atom": 9.9, "centre_eV": -8.98, "lower_mark_eV": -9.2, "upper_mark_eV": -8.8}, "In 5s": {"electrons_per_atom": 1.3, "centre_eV": -5.83, "lower_mark_eV": -8.1, "upper_mark_eV": -2.0}, "In 5p": {"electrons_per_atom": 2.7, "centre_eV": -2.53, "lower_mark_eV": -5.9, "upper_mark_eV": -0.4}}, "states_at_the_fermi_level_per_eV_per_atom": 0.65, "mean_states_per_eV_per_atom_in_ranges_from_the_fermi_level": {"−1.5 to 0 eV": 0.53, "−0.3 to 0 eV": 0.63, "0 to 0.3 eV": 0.55, "0 to 1.5 eV": 0.49}, "shares_at_the_fermi_level_percent": {"Y 4d": 56, "In 5p": 10, "Au 5d": 2, "Cu 3d": 1, "In 5s": 1, "the rest": 29}, "states_at_the_fermi_level_per_eV_per_atom_of_its_element": {"Y 4d": 1.1, "Cu 3d": 0.073, "Au 5d": 0.069, "Cd 4d": 0.013, "In 5s": 0.052, "In 5p": 0.57}}, "structure": {"cell": {"a": 3.858, "b": 13.318, "c": 7.683}, "sites": [["Y", "2a", 0, 0, 0], ["Y", "4d", 0, 0.206, 0.3909], ["Cu", "2a", 0, 0, 0.5934], ["Au", "4e", 0.5, 0.1662, 0.0951], ["Cd", "4e", 0.5, 0.1228, 0.7174], ["In", "2b", 0.5, 0, 0.351]], "relaxed_in": "r²SCAN", "starting_structure": "a calculated one from the Open Quantum Materials Database"}, "ground_state": {"method": "r²SCAN", "program": "our DFT code", "energy_above_hull_meV_per_atom": 0, "magnetic_order": "none"}, "notes_on_the_results": {"notes": ["Within 1.5 eV of the Fermi level the density of states, per eV and atom and averaged over about 0.1 eV, is highest (0.78) at +1.35 eV. Within 1.5 eV of the Fermi level it is lowest (0.29) at +0.75 eV."]}, "run_times": {"this_property": ["Our DFT code, r²SCAN single point with density of states (9 atoms, 324 k-points, 1,700-point k-mesh for the density of states): 84 s on 16 vCPUs (Intel Xeon)."]}}